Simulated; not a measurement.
{"formula": "La2Pt3Al4Ge", "space_group": "P-4m2", "property": "orbital make-up of the electronic states", "method": {"name": "r²SCAN, with Löwdin's projections of the states", "program": "our DFT code", "known_error": "In our tests on 61 crystals, our DFT code and VASP agreed within 0.05 eV on a centre and 1 point on a share nine times in ten, but another choice of orbitals often changes a share by 10 to 60% of itself, and typically moves a centre by 0.1 eV, or by 0.3 for an early metal's d and 0.7 for a metal's p."}, "notes": ["Our DFT code projects the states on free atoms' orbitals, made orthogonal by Löwdin's method, and our own script averages over energy, so counts and shares are approximate.", "A shell's centre is the mean energy of the middle 80% of its filled states, over all its element's atoms, and its marks are the means around their 10% and 90% points. Its count includes its share of the bonds, so a formally empty shell has one too.", "Energies are from the Fermi level, and states are counted down to −12 eV, or −17 for La 5d, Al 3p, Ge 4s and Ge 4p. A shell may have gaps between its marks, so its centre is a mean and needn't be a level. Weight in a distant band can pull a mark far out, and the centre too.", "Densities of states are of both spins, and are converged to about 5%, except beside narrow peaks and in dips. Those at the Fermi level are averaged over about 0.1 eV, so beside a steep edge they take in its tail.", "The rest of the states lies in shells that aren't named, such as most elements' outer s, or in no orbital, as between the atoms. Most metals' empty p shells aren't projected on, so their neighbours' counts and shares take in part of that weight.", "The d shell of La is wide enough to take in part of the neighbours' states, so its weight in the filled states and at the Fermi level can be too high.", "The f shell of La is empty in the free atom, so its count is mixed in from other states, and its weight in the filled states and at the Fermi level depends much on the projection.", "These states are calculated without spin–orbit coupling, which would split Pt 5d."], "structure": {"cell": {"a": 4.384, "c": 10.26}, "sites": [["La", "2g", 0, 0.5, 0.2475], ["Pt", "1a", 0, 0, 0], ["Pt", "2g", 0, 0.5, 0.6264], ["Al", "1c", 0.5, 0.5, 0.5], ["Al", "1d", 0, 0, 0.5], ["Al", "2g", 0, 0.5, 0.8661], ["Ge", "1b", 0.5, 0.5, 0]], "relaxed_in": "r²SCAN", "starting_structure": "a calculated one from the Alexandria database"}, "values": {"filled_shells": {"La 5d": {"electrons_per_atom": 2.1, "centre_eV": -2.51, "lower_mark_eV": -6.5, "upper_mark_eV": -0.2}, "La 4f": {"electrons_per_atom": 0.2, "centre_eV": -2.0, "lower_mark_eV": -4.9, "upper_mark_eV": -0.2}, "Pt 5d": {"electrons_per_atom": 9.0, "centre_eV": -3.69, "lower_mark_eV": -5.0, "upper_mark_eV": -2.2}, "Al 3p": {"electrons_per_atom": 2.1, "centre_eV": -3.25, "lower_mark_eV": -7.6, "upper_mark_eV": -0.3}, "Ge 4s": {"electrons_per_atom": 1.3, "centre_eV": -8.78, "lower_mark_eV": -10.6, "upper_mark_eV": -2.4}, "Ge 4p": {"electrons_per_atom": 2.8, "centre_eV": -3.63, "lower_mark_eV": -6.9, "upper_mark_eV": -1.0}}, "states_at_the_fermi_level_per_eV_per_atom": 0.52, "mean_states_per_eV_per_atom_in_ranges_from_the_fermi_level": {"−1.5 to 0 eV": 0.49, "−0.3 to 0 eV": 0.65, "0 to 0.3 eV": 0.54, "0 to 1.5 eV": 0.36}, "shares_at_the_fermi_level_percent": {"Al 3p": 35, "La 5d": 32, "Pt 5d": 12, "Ge 4p": 4, "La 4f": 3, "Ge 4s": 1, "the rest": 13}, "states_at_the_fermi_level_per_eV_per_atom_of_its_element": {"La 5d": 0.84, "La 4f": 0.079, "Pt 5d": 0.21, "Al 3p": 0.46, "Ge 4s": 0.044, "Ge 4p": 0.21}}, "ground_state": {"method": "r²SCAN", "program": "our DFT code", "energy_above_hull_meV_per_atom": 66, "magnetic_order": "none"}, "notes_on_the_results": {"notes": ["Within 1.5 eV of the Fermi level the density of states, per eV and atom and averaged over about 0.1 eV, is highest (0.69) at −0.20 eV. It stays above half of that from −1.33 to +0.47 eV. Within 1.5 eV of the Fermi level it is lowest (0.20) at +1.45 eV."]}, "run_times": {"this_property": ["Our DFT code, r²SCAN single point with density of states (10 atoms, 256 k-points, 1,575-point k-mesh for the density of states): 23 s on 16 vCPUs (AMD EPYC)."]}}